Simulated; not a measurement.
{"formula": "LaWB4", "space_group": "Pbam", "property": "effective masses", "method": {"name": "r²SCAN without spin–orbit coupling or phonons, as the bare bands' conductivity masses, averaged over each edge's carriers at 300 K", "program": "The DFT code and BoltzTraP2 26.3.1", "known_error": "In our tests against HSE06 with spin–orbit coupling, r²SCAN's mean masses were 8% off for the electrons of 12 semiconductors and 13% off for the holes of nine, which were mostly too light."}, "notes": ["A carrier's mass is the harmonic mean over directions.", "The distance to the next band is the least at one k-point, among the states within 0.1 eV of the edge.", "Coordinates of k are in the reciprocal axes of the conventional cell.", "The remaining notes are on the crystal's structure and ground state.", "In an intermetallic compound, boride, carbide or silicide of a transition metal, the gap in r²SCAN can be too wide as well as too narrow."], "values": {"electron_mass_mₑ": 0.53, "electron_masses_by_direction_mₑ": {"along b": 0.43, "along a": 0.56, "along c": 0.64}, "electron_density_of_states_mass_mₑ": 1.6, "effective_density_of_conduction_states_at_300_K_per_cm3": 5.3e+19, "conduction_bottom_at": "near k = (0.42, 0, 0.1)", "distance_to_the_next_conduction_band_eV": 0.0, "hole_mass_mₑ": 0.5, "hole_masses_by_direction_mₑ": {"along c": 0.23, "along a": 0.61, "along b": 7.4}, "hole_density_of_states_mass_mₑ": 1.6, "effective_density_of_valence_states_at_300_K_per_cm3": 5.1e+19, "valence_top_at": "near k = (0.45, 0.08, 0)", "distance_to_the_next_valence_band_eV": 0.0}, "structure": {"cell": {"a": 6.187, "b": 11.986, "c": 3.75}, "sites": [["La", "4g", 0.1238, 0.1507, 0], ["W", "4g", 0.1256, 0.4182, 0], ["B", "4h", 0.0238, 0.6878, 0.5], ["B", "4h", 0.1109, 0.5452, 0.5], ["B", "4h", 0.1418, 0.9674, 0.5], ["B", "4h", 0.224, 0.8182, 0.5]], "relaxed_in": "r²SCAN", "starting_structure": "a calculated one from the Alexandria database"}, "ground_state": {"method": "r²SCAN", "program": "dft", "energy_above_hull_meV_per_atom": 34, "magnetic_order": "none"}, "run_times": {"this_property": ["r²SCAN single point with band energies, 6 runs (24 atoms, 80 k-points): from 11 s (bands at 48 k-points) to 26 s (bands at 320 k-points) on 16 vCPUs (AMD EPYC), summing to 1.9 min.", "r²SCAN single point with band energies (24 atoms, 80 k-points, bands at 2 k-points): 19 s on 4 vCPUs (AMD EPYC).", "BoltzTraP2, band interpolation and Boltzmann transport (24 atoms, 6 bands, 760 irreducible k-points): 20 s on 4 vCPUs (AMD EPYC).", "Together these used 34 vCPU-minutes."]}}